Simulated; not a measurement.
{"formula": "La2O3", "space_group": "Ia-3", "property": "relaxed structure and ground state", "method": {"name": "r²SCAN+D4", "program": "dft", "in_general": "The crystal is relaxed with density functional theory in a plane-wave PAW code, using r²SCAN+D4, with spin. That is r²SCAN, a meta-GGA functional, with the D4 correction for dispersion forces. DFT starts from a learned potential's guess (PET-MAD or PET-OMat) where that lies near the starting structure, and from the starting structure too where the guess goes far. A few collinear magnetic orders are tried wherever a moment survives, and the relaxation keeps the starting symmetry unless such an order lowers it. All this is at 0 K, for perfectly ordered crystals, without zero-point energy, spin–orbit coupling or a Hubbard U. D4 adds an attraction between pairs of atoms, whose strength goes by their elements, their numbers of neighbours and their estimated charges, and a term for triples. For many elements the pairs' strength can change abruptly with the number of neighbours, which put steps of up to 40 meV per atom in the energies of their measured crystals as we scaled the cells. Such steps turned up with Be, Na, Mg, K, Ca, Cr, Mn, Fe, Co, Ni, Rb, Sr, Tc, Ru, Pd, In, Sn, Cs, Ba, Eu, Re, Os, Tl and Pb, though seldom with some of them. Smaller ones, of up to about 7 meV per atom, also turned up with some of the other elements, most often Mo and W."}, "structure": {"cell": {"a": 11.352}, "sites": [["La", "8a", 0, 0, 0], ["La", "24d", 0.2786, 0, 0.25], ["O", "48e", 0.1019, 0.1396, 0.6284]], "relaxed_in": "r²SCAN+D4", "starting_structure": "a calculated one from the Materials Project", "before_relaxation": {"space_group": "Ia-3", "cell": {"a": 11.36}, "sites": [["La", "8a", 0, 0, 0], ["La", "24d", 0.2785, 0, 0.25], ["O", "48e", 0.1021, 0.1395, 0.6283]]}}, "values": {"volume_Å3_per_atom": 18.29, "density_g_per_cm3": 5.92, "formation_energy_eV_per_atom": -3.729, "band_gap_eV": 3.88, "least_direct_gap_eV": 4.06, "magnetic_order": "none"}, "measured": ["Measured at an unlisted temperature: a = 11.420 Å (Bommer, Zeitschrift für anorganische und allgemeine Chemie 241, 273, 1939; COD 1537842). Cells that old were often given in kX units, and so may be 0.2% too short. The relaxed volume is 1.8% smaller. Only the cell is compared, since that entry's coordinates are uncertain."], "notes_on_the_results": {"notes": ["Relaxed La₂O₃: space group Ia-3, 40 atoms in the primitive cell, 18.29 Å³ per atom, 5.92 g/cm³", "Neighbours: La1 has 6 O at 2.44 Å [LaO₆ octahedron, angles 78 to 102°]. La2 has 6 O (4 at 2.41 and 2 at 2.50 Å). O has 4 La (2 at 2.41, 1 at 2.44 and 1 at 2.50 Å). The shortest La–La distance is 3.79 Å.", "Formation energy: −3.729 eV per atom, from double hcp La (space group P6_3/mmc) and O₂ molecules.", "Magnetism: no moments survive from a start with parallel spins.", "Band gap (r²SCAN+D4): 3.88 eV, indirect, from H to Γ. The least direct gap is 4.06 eV, at Γ."]}, "run_times": {"this_calculation": ["The learned potential PET-MAD, first guess at the structure, which DFT may not use (40 atoms): 15 s on 4 vCPUs (AMD EPYC).", "r²SCAN+D4 single point, 2 runs (40 atoms): 10 s (4×4×4 k-mesh) and 39 s (3×3×3 k-mesh, spin-polarised) on 16 vCPUs.", "r²SCAN+D4 relaxation (40 atoms, 3×3×3 k-mesh, 4 steps): 12 s on 16 vCPUs (Intel Xeon).", "r²SCAN+D4 single point with band energies, 3 runs (40 atoms, 3×3×3 k-mesh): from 17 s (bands at 19 k-points) to 34 s (bands at 25 k-points) on 16 vCPUs, summing to 76 s.", "Together these used 38 vCPU-minutes."]}}